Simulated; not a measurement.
{"formula": "C12H18Cl4N4Zn", "space_group": "P-1", "property": "orbital make-up of the electronic states", "method": {"name": "r²SCAN+rVV10, with Löwdin's projections of the states", "program": "our DFT code", "known_error": "In our tests on 61 crystals, our DFT code and VASP agreed within 0.05 eV on a centre and 1 point on a share nine times in ten, but another choice of orbitals often changes a share by 10 to 60% of itself, and typically moves a centre by 0.1 eV, or by 0.3 for an early metal's d and 0.7 for a metal's p."}, "notes": ["Our DFT code projects the states on free atoms' orbitals, made orthogonal by Löwdin's method, and our own script averages over energy, so counts and shares are approximate.", "A shell's centre is the mean energy of the middle 80% of its filled states, over all its element's atoms, and its marks are the means around their 10% and 90% points. Its count includes its share of the bonds, so a formally empty shell has one too.", "In our tests against measurement (in arXiv:1505.05245 and arXiv:2007.11150), r²SCAN put the d states of Zn and Cd 1.6 to 3.2 eV too high.", "Energies are from the valence-band top, and states are counted down to −12 eV, or −17 for Zn 3d. A shell may have gaps between its marks, so its centre is a mean and needn't be a level. Weight in a distant band can pull a mark far out, and the centre too.", "The shares of the highest filled and the lowest empty state are means over any states that are degenerate with them. Those within 0.3 eV can differ, since a flatter band nearby can outweigh that state.", "The rest of the states lies in shells that aren't named, such as most elements' outer s, or in no orbital, as between the atoms. Most metals' empty p shells aren't projected on, so their neighbours' counts and shares take in part of that weight.", "The remaining notes are on the crystal's structure and ground state.", "In a crystal of molecules, the gap in r²SCAN+rVV10 was typically 35 to 45% narrower than by G₀W₀ in our tests."], "caution": "Some of these results are doubtful; see the notes after them.", "values": {"filled_shells": {"N 2p": {"electrons_per_atom": 3.9, "centre_eV": -6.28, "lower_mark_eV": -10.7, "upper_mark_eV": -1.3}, "H 1s": {"electrons_per_atom": 0.6, "centre_eV": -6.06, "lower_mark_eV": -10.2, "upper_mark_eV": -3.6}, "Zn 3d": {"electrons_per_atom": 10.0, "centre_eV": -5.31, "lower_mark_eV": -5.4, "upper_mark_eV": -4.0}, "C 2p": {"electrons_per_atom": 2.8, "centre_eV": -5.11, "lower_mark_eV": -9.4, "upper_mark_eV": -1.6}, "Cl 3p": {"electrons_per_atom": 5.7, "centre_eV": -1.68, "lower_mark_eV": -3.7, "upper_mark_eV": -1.1}}, "shares_within_0.3_eV_of_the_valence_band_top_percent": {"C 2p": 58, "N 2p": 35, "Cl 3p": 3, "H 1s": 2, "the rest": 1}, "shares_within_0.3_eV_of_the_conduction_band_bottom_percent": {"C 2p": 72, "N 2p": 18, "H 1s": 4, "the rest": 6}, "shares_of_the_highest_filled_state_percent": {"C 2p": 60, "N 2p": 35, "H 1s": 2, "Cl 3p": 2, "the rest": 1}, "shares_of_the_lowest_empty_state_percent": {"C 2p": 75, "N 2p": 14, "H 1s": 5, "Cl 3p": 1, "the rest": 6}}, "structure": {"cell": {"a": 7.335, "b": 7.912, "c": 15.226, "alpha": 79.97, "beta": 80.13, "gamma": 89.25}, "sites": [["N", "2i", 0.1155, 0.3006, 0.003], ["N", "2i", 0.166, 0.7429, 0.9002], ["N", "2i", 0.3199, 0.6587, 0.354], ["N", "2i", 0.3186, 0.4142, 0.4628], ["H", "2i", 0.0544, 0.9136, 0.1729], ["H", "2i", 0.0549, 0.6304, 0.648], ["H", "2i", 0.1112, 0.6966, 0.8522], ["H", "2i", 0.1337, 0.7933, 0.492], ["H", "2i", 0.1613, 0.3526, 0.0527], ["H", "2i", 0.1402, 0.3234, 0.6825], ["H", "2i", 0.2755, 0.1927, 0.8028], ["H", "2i", 0.2654, 0.8876, 0.0314], ["H", "2i", 0.2918, 0.8031, 0.8824], ["H", "2i", 0.2696, 0.7774, 0.3356], ["H", "2i", 0.277, 0.0702, 0.5134], ["H", "2i", 0.2953, 0.0723, 0.6277], ["H", "2i", 0.3719, 0.5899, 0.3056], ["H", "2i", 0.394, 0.3575, 0.4123], ["H", "2i", 0.4252, 0.4989, 0.8964], ["H", "2i", 0.4737, 0.3334, 0.9836], ["H", "2i", 0.4878, 0.1337, 0.5402], ["H", "2i", 0.5228, 0.3056, 0.8691], ["Zn", "2i", 0.313, 0.2049, 0.242], ["C", "2i", 0.0054, 0.8523, 0.1226], ["C", "2i", 0.0615, 0.7604, 0.9789], ["C", "2i", 0.1248, 0.8381, 0.0444], ["C", "2i", 0.1294, 0.5687, 0.5948], ["C", "2i", 0.178, 0.2085, 0.8626], ["C", "2i", 0.1734, 0.661, 0.5087], ["C", "2i", 0.1782, 0.396, 0.6149], ["C", "2i", 0.2375, 0.2863, 0.9266], ["C", "2i", 0.2703, 0.5801, 0.4399], ["C", "2i", 0.2749, 0.3192, 0.5475], ["C", "2i", 0.3372, 0.1386, 0.5584], ["C", "2i", 0.4257, 0.3599, 0.9186], ["Cl", "2i", 0.1173, 0.0389, 0.3521], ["Cl", "2i", 0.1561, 0.4379, 0.1853], ["Cl", "2i", 0.4311, 0.0585, 0.1315], ["Cl", "2i", 0.4406, 0.6971, 0.7075]], "relaxed_in": "r²SCAN+rVV10", "starting_structure": "a measured one from the Crystallography Open Database"}, "ground_state": {"method": "r²SCAN+rVV10", "program": "our DFT code", "energy_above_hull_meV_per_atom": 135, "magnetic_order": "none"}, "notes_on_the_results": {"notes": ["What a shell has below the lowest energy that is counted, as in the 2s bands of N, O and F, is left out, so its count can be short. That limit may run through a band here, so the marks and centres of N 2p and H 1s may depend on it.", "The remaining notes are on the crystal's structure and ground state.", "Its volume ends 7% smaller than in the measured structure from which it began. The calculation leaves out thermal and zero-point expansion."]}, "run_times": {"this_property": ["Our DFT code, r²SCAN+rVV10 single point with density of states (78 atoms, 48 k-points, 224-point k-mesh for the density of states): 8.3 min on 16 vCPUs (Intel Xeon)."]}}